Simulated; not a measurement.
{"formula": "TlNpPuO6", "space_group": "C2/m", "property": "relaxed structure and formation energy", "method": {"name": "r²SCAN+U (U = 1 eV on Np and 1 eV on Pu)", "program": "dft", "known_error": "On 18 oxides and halides of Np and Pu in our tests, each left out of the fit of its elements' energies, it missed measured formation enthalpies by 0.04 eV per atom on average, but, partly against estimated enthalpies, it put some halides 0.05 to 0.27 too low."}, "notes": ["A learned potential took the relaxation's first steps, and DFT finished it. No distortion of lower symmetry was looked for, except any that an order of spins or orbitals brings, so the crystal may be unstable against one.", "The values with spin–orbit coupling rest on a further run, with no atom moved and the spins started along c. All the others leave it out.", "The hull is built from a list of measured and predicted phases of these elements, in the same method. Most of those were relaxed by a learned potential and then loosely by DFT, which in a few left the potential's cell as it was.", "The energies of the metals with a U, and of O₂, F₂ and Cl₂, each have a shift that is fitted to measured formation enthalpies.", "The density takes Pu's mass number as 244.", "A label such as Np1 counts that element's sites, in the structure's order.", "The formation energy is relative to hcp Tl, Np's fitted energy, Pu's fitted energy and O₂'s fitted energy.", "Our list of phases has no other structure of this formula, so none was compared.", "The moments on neptunium and plutonium are the spins alone, without the orbital moment, which opposes the spin and is usually as large or larger. The real moments on neptunium and plutonium, and their order, may be quite different, or they may vanish.", "Neptunium and plutonium have no stable isotopes, so this crystal is radioactive.", "The formation energy isn't corrected for spin–orbit coupling.", "In our tests on NpO₂ and PuO₂, the gap in r²SCAN+U was 0.9 to 1.4 eV too narrow (against the measured gaps in McCleskey et al., J. Appl. Phys. 113, 013515, 2013).", "With spin–orbit coupling a gap in r²SCAN+U is usually too narrow, so it needn't be nearer the real one than the gap without.", "r²SCAN+U can choose the wrong magnetic order, or give one to a crystal that really has none."], "caution": "Some of these results are doubtful; see the notes after them.", "structure": {"cell": {"a": 13.689, "b": 7.811, "c": 7.934, "beta": 125.04}, "sites": [["Tl", "4i", 0.4508, 0, 0.7158], ["Np", "2a", 0, 0, 0], ["Np", "2c", 0, 0, 0.5], ["Pu", "4e", 0.25, 0.25, 0], ["O", "4i", 0.0621, 0, 0.2843], ["O", "4i", 0.3232, 0, 0.0884], ["O", "8j", 0.1162, 0.1794, 0.6708], ["O", "8j", 0.1219, 0.2014, 0.0506]], "relaxed_in": "r²SCAN+U (U = 1 eV on Np and 1 eV on Pu)", "before_relaxation": {"source": "a calculated one from the Alexandria database", "space_group": "Imma", "cell": {"a": 7.798, "b": 7.926, "c": 11.187}, "sites": [["Tl", "4e", 0, 0.25, 0.5656], ["Np", "4a", 0, 0, 0], ["Pu", "4c", 0.25, 0.25, 0.25], ["O", "4e", 0, 0.25, 0.3226], ["O", "4e", 0, 0.25, 0.939], ["O", "16j", 0.1893, 0.0595, 0.1211]]}}, "values": {"formation_energy_eV_per_atom": -2.554, "energy_above_hull_meV_per_atom": 149, "band_gap_eV": 1.35, "gap_is_direct": true, "least_direct_gap_eV": 1.35, "density_g_per_cm3": 7.47, "volume_Å3_per_atom": 19.29, "magnetic_order": "ferrimagnetic", "kind_of_order_is_decided_in_this_method": true, "net_moment_μB_per_formula_unit": 3.0, "band_gap_with_spin_orbit_eV": 1.23, "dimensions_of_bonding": 3, "is_polar": false, "nearest_neighbours_Å": {"Np–O": 1.9, "Pu–O": 2.05, "Tl–O": 2.54}, "neighbours": {"Tl": "1 O at 2.54 Å [2 more O at 3.29 Å]", "Np1": "6 O (2 at 1.90 and 4 at 2.16 Å, the nearest two 180° apart) [NpO₆ octahedron, uneven bonds, angles 86 to 94°]", "Np2": "6 O (4 at 1.96 and 2 at 2.31 Å) [NpO₆ octahedron, uneven bonds]", "Pu": "6 O (2 at 2.05, 2 at 2.12 and 2 at 2.23 Å) [PuO₆ octahedron, angles 86 to 94°]", "O1": "2 Np at 1.90 and 2.31 Å (141° apart)", "O2": "2 Pu at 2.12 Å (134° apart) and 1 Tl at 2.54 Å", "O3 and O4": "1 Np at 1.96 to 2.16 Å and 1 Pu at 2.05 to 2.23 Å"}, "shortest_distances_of_other_pairs_Å": {"Tl–Pu": 3.88, "Tl–Tl": 3.9, "Pu–Pu": 3.91, "Np–Pu": 3.94, "Np–Np": 3.97}, "lowest_mixture_of_other_formulas": [{"formula": "Np2O5", "space_group": "C2/c", "share_of_atoms": 0.389, "formation_energy_eV_per_atom": -3.232, "structure_is_from": "the Materials Project"}, {"formula": "PuO2", "space_group": "Fm-3m", "share_of_atoms": 0.333, "formation_energy_eV_per_atom": -3.613, "structure_is_from": "the Materials Project"}, {"formula": "Tl2O3", "space_group": "Ia-3", "share_of_atoms": 0.278, "formation_energy_eV_per_atom": -0.872, "structure_is_from": "the Materials Project"}], "energy_above_that_mixture_meV_per_atom": 149}, "notes_on_the_results": {"notes": ["The crystal's relaxation began in space group Imma with 18 atoms in the primitive cell, and didn't keep that symmetry.", "Through its 6 O, each Np shares corners with 2 Np (Np–O–Np 141°) and 4 Pu. Through its 6 O, Pu shares corners with 4 Np and 2 Pu (Pu–O–Pu 134°). That count leaves out Tl.", "Occupations of the f shells' natural orbitals, out of 1 for each spin, with U = 1 eV on Np and 1 eV on Pu: Np2, majority 1.00, 0.44, 0.43, 0.20, 0.17, 0.12 × 2 and minority 0.34, 0.33, 0.17, 0.15, 0.13, 0.11, 0.00; Np1, majority 1.00, 0.50, 0.31, 0.28, 0.17, 0.14, 0.10 and minority 0.40, 0.21 × 2, 0.13 × 2, 0.09, 0.00; Pu, majority 0.98 × 3, 0.39, 0.33, 0.23, 0.04 and minority 0.25, 0.20, 0.15, 0.09, 0.07, 0.05, 0.00. These 5f orbitals are found without spin–orbit coupling, which would mix them, so the real states are combinations of them.", "The electrons with a U may settle in several states, and this is the lowest that a search found in this cell. The orbitals with a U have less symmetry than the starting structure, and the atoms were free to follow. An order of f orbitals can distort a crystal far more here than it really does.", "The band gap is direct, at Γ. Both edges of the gap belong to the majority spin."]}, "run_times": {"relaxation_and_ground_state": ["The learned potential PET-OMat, first guess at the structure, which DFT may not use (18 atoms): 10 s on 4 vCPUs (AMD EPYC).", "r²SCAN+U single point, 19 runs: from 37 s (18 atoms, 3×3×3 k-mesh, spin-polarised) to 3.2 min (36 atoms, 8 k-points, spin-polarised, light settings) on 4 vCPUs, summing to 33 min.", "r²SCAN+U single point, 9 runs (spin-polarised): from 35 s (36 atoms, 15 k-points, light settings) to 15 min (36 atoms, 60 k-points) on 16 vCPUs (Intel Xeon), summing to 35 min.", "r²SCAN+U search for the lowest filling of the orbitals, 3 runs (18 atoms, 2×2×2 k-mesh, spin-polarised, light settings): 3.6 to 13 min each on 4 vCPUs (Intel Xeon), summing to 28 min.", "r²SCAN+U relaxation, 5 runs (spin-polarised): from 91 s (18 atoms, 3×3×3 k-mesh, 6 steps) to 16 min (36 atoms, 60 k-points, 5 steps) on 16 vCPUs (Intel Xeon), summing to 47 min.", "r²SCAN+U single point with band energies, 3 runs (18 atoms, spin-polarised): from 22 s (16 k-points, bands at 14 k-points) to 2.0 min (120 k-points, bands at 66 k-points) on 16 vCPUs (Intel Xeon), summing to 3.4 min.", "r²SCAN+U+SOC single point with band energies, 2 runs (18 atoms, 16 k-points): 3.7 min (bands at 14 k-points) and 12 min (with a search for the band edges over many further k-points) on 16 vCPUs (Intel Xeon).", "Together these used 31 vCPU-hours."]}}